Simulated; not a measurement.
{"formula": "BaMoN3", "space_group": "C2/m", "property": "electric field gradients and quadrupole couplings", "method": {"name": "r²SCAN", "program": "dft", "known_error": "In our tests on 74 crystals, 83 quadrupole couplings of various elements lay typically 10% from the measured ones, and within 25% four times in five, though small ones can be far off."}, "notes": ["The gradients are for atoms at rest. Vzz is the tensor's principal value of largest size. A coupling is the size of eQVzz/h, for the isotope's tabulated quadrupole moment Q (Stone, IAEA, INDC(NDS)-0833, 2021). A site's number counts its element's sites in the structure's order."], "caution": "Some of these results are doubtful; see the notes after them.", "values": {"sites": {"Ba": {"Vzz_1e21_V_per_m2": -10.3, "asymmetry": 0.89, "isotope": "137Ba", "quadrupole_coupling_size_MHz": 58.8, "highest_NQR_line_MHz": 33.0}, "Mo": {"Vzz_1e21_V_per_m2": -10.8, "asymmetry": 0.68, "isotope": "95Mo", "quadrupole_coupling_size_MHz": 5.75, "highest_NQR_line_MHz": 1.6}, "N1": {"Vzz_1e21_V_per_m2": 1.5, "asymmetry": 0.62, "Vzz_axis": "along b", "isotope": "14N", "quadrupole_coupling_size_MHz": 0.739, "highest_NQR_line_MHz": 0.669}, "N2": {"Vzz_1e21_V_per_m2": -2.14, "asymmetry": 0.86, "Vzz_axis": "at 26° to its shortest bond (to Mo)", "isotope": "14N", "quadrupole_coupling_size_MHz": 1.06, "highest_NQR_line_MHz": 1.02}, "N3": {"Vzz_1e21_V_per_m2": -5.07, "asymmetry": 0.8, "Vzz_axis": "at 87° to its shortest bond (to N)", "isotope": "14N", "quadrupole_coupling_size_MHz": 2.51, "highest_NQR_line_MHz": 2.39}}}, "structure": {"cell": {"a": 13.652, "b": 3.895, "c": 6.54, "beta": 105.31}, "sites": [["Ba", "4i", 0.1051, 0, 0.3149], ["Mo", "4i", 0.3388, 0, 0.1214], ["N", "4i", 0.1886, 0, 0.9846], ["N", "4i", 0.3534, 0, 0.3976], ["N", "4i", 0.4705, 0, 0.0646]], "relaxed_in": "r²SCAN", "starting_structure": "a calculated one from the Alexandria database"}, "ground_state": {"method": "r²SCAN", "program": "dft", "energy_above_hull_meV_per_atom": 68, "magnetic_order": "none"}, "notes_on_the_results": {"notes": ["By Löwdin's projections, N1's p orbital along the axis of Vzz holds 1.35 electrons, and the two across it 1.43 each on average; N2's p orbital along the axis of Vzz holds 1.34 electrons, and the two across it 1.33 each on average; N3's p orbital along the axis of Vzz holds 1.48 electrons, and the two across it 1.24 each on average. These counts move charge from anions to cations, so they compare only between sites with like neighbours, and to about 0.03 electron. In our tests such counts followed large changes of a gradient, but not always those of about 10%.", "Where the asymmetry is near 1, Vzz's sign and axis say little.", "The remaining notes are on the crystal's structure and ground state.", "At its size, the gap in r²SCAN is typically 20 to 40% too narrow, by our tests, and can be under half the real one."]}, "run_times": {"this_property": ["r²SCAN single point with electric field gradients (10 atoms, 240 k-points): 14 s on 4 vCPUs (AMD EPYC).", "r²SCAN single point (10 atoms, 240 k-points): 20 s on 4 vCPUs (AMD EPYC).", "Together these used 2.3 vCPU-minutes."]}}